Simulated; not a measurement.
{"formula": "Sr2(OH)2IBr", "space_group": "Cm", "property": "effective masses", "method": {"name": "r²SCAN without spin–orbit coupling or phonons, as the bare bands' conductivity masses, averaged over each edge's carriers at 300 K", "program": "The DFT code and BoltzTraP2 26.3.1", "known_error": "In our tests against HSE06 with spin–orbit coupling, r²SCAN's mean masses were 8% off for the electrons of 12 semiconductors and 13% off for the holes of nine, which were mostly too light."}, "notes": ["A carrier's mass is the harmonic mean over directions.", "The distance to the next band is the least at one k-point, among the states within 0.1 eV of the edge.", "Spin–orbit coupling on its heavy atoms can change the masses markedly.", "Values are capped at 50 mₑ. A heavier mass is only rough, and the interpolation's noise can make it far too light.", "Coordinates of k are in the reciprocal axes of the conventional cell.", "The remaining notes are on the crystal's structure and ground state.", "The gap in r²SCAN is typically 20 to 30% too narrow, by our tests.", "With spin–orbit coupling a gap in r²SCAN is usually too narrow, so it needn't be nearer the real one than the gap without."], "caution": "Some of these results are doubtful; see the notes after them.", "values": {"electron_mass_mₑ": 0.37, "electron_masses_by_direction_mₑ": {"at 4° from [10−1]": 0.38, "across that direction": 0.36}, "electron_density_of_states_mass_mₑ": 0.36, "effective_density_of_conduction_states_at_300_K_per_cm3": 5.5e+18, "conduction_bottom_at": "Γ", "distance_to_the_next_conduction_band_eV": 1.73, "hole_mass_mₑ": 1.5, "hole_masses_by_direction_mₑ": {"along b": 0.52, "at 4° from a": 15, "at 4° from the normal to the ab plane": "over 50"}, "hole_density_of_states_mass_mₑ": 5.0, "effective_density_of_valence_states_at_300_K_per_cm3": 2.8e+20, "valence_top_at": "Γ", "distance_to_the_next_valence_band_eV": 0.27}, "structure": {"cell": {"a": 11.812, "b": 4.355, "c": 7.389, "beta": 107.99}, "sites": [["Sr", "2a", 0, 0, 0], ["Sr", "2a", 0.4073, 0, 0.5523], ["O", "2a", 0.5444, 0, 0.8788], ["O", "2a", 0.8588, 0, 0.6688], ["H", "2a", 0.6285, 0, 0.8941], ["H", "2a", 0.7747, 0, 0.654], ["I", "2a", 0.2994, 0, 0.0768], ["Br", "2a", 0.0927, 0, 0.4574]], "relaxed_in": "r²SCAN", "starting_structure": "a calculated one from the Open Quantum Materials Database"}, "ground_state": {"method": "r²SCAN", "program": "dft", "energy_above_hull_meV_per_atom": 10, "magnetic_order": "none"}, "notes_on_the_results": {"notes": ["Holes, whose edge lies at Γ: 0.52 mₑ along b, 15.2 at 4° from a and 64 at 4° from the normal to the ab plane, with a harmonic mean of 1.51. Their density-of-states mass, with all bands and valleys, is 5.04 mₑ. At the edge's own wavevector, the next band lies 0.36 eV lower. Among the states within 0.1 eV of the edge, that vertical distance falls to about 0.27 eV.", "With spin–orbit coupling the valence top is at a point near k = (0.17, 0, −0.08), so the holes' masses may differ from these."]}, "run_times": {"this_property": ["r²SCAN single point with band energies, 2 runs (8 atoms, 60 k-points): 12 s (bands at 1 k-point) and 35 s (bands at 86 k-points) on 4 vCPUs (Intel Xeon).", "r²SCAN single point with band energies, 4 runs (8 atoms, 60 k-points): from 9 s (bands at 247 k-points) to 24 s (bands at 256 k-points) on 16 vCPUs (Intel Xeon), summing to 58 s.", "BoltzTraP2, band interpolation and Boltzmann transport (8 atoms, 3 bands, 561 irreducible k-points): 5 s on 4 vCPUs (AMD EPYC).", "Together these used 19 vCPU-minutes."]}}